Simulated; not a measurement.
{"material": "amorphous Mg₀.₈Si₀.₂O₁.₂ on GaN", "family": "amorphous insulators on GaN and silicon carbide", "design": {"channel": "GaN", "host": "Mg", "guest": "Si", "share": 0.2, "nitrogen": 0}, "what": "one cell of amorphous Mg₀.₈Si₀.₂O₁.₂", "formula": "Mg48O72Si12", "method": "Quenched from the melt with the learned potential PET-MAD, which also gave the vibrations, and relaxed with its cell in r²SCAN (our DFT code). The gap with vibrations is from one snapshot, so its difference from the gap at rest is noisy. A gap is at Γ. It passes over one filled level for every 20 anions, and up to as many empty ones that are spread over fewer than ten atoms. The optical permittivity is from r²SCAN in VASP.", "check_against_measurements": {"summary": "Barriers for holes were compared with 18 photoemission values from three groups, mostly of simple oxides on GaN. A change of insulator within one group's values was 0.63 eV off, against 1.03 eV for predicting no change, but among the metal oxides alone it was hardly better than predicting no change. Barriers for electrons failed the same check (1.6 eV off, no better than no change), and oxynitrides, the interface's own dipole and the other properties are unchecked.", "properties": {"barrier for holes": {"bar": "missed, with an error in a change of 0.63 eV, where 0.5 was allowed and predicting no change gives 1.03", "least_change_taken_as_resolved": "0.65 eV"}}, "failed": {"barrier for electrons": "an error in a change of 1.63 eV, against a bar of 0.50 and 1.60 for predicting no change"}}, "known_limit": "Against 12 measured cases on GaN and SiC, ten of this method's conduction edges were within about 0.8 eV, as often high as low. MgO's was about 3 eV too low, and that of an oxide of Al and Ti 1.5 eV too high. So a change in the barrier for electrons between insulators was no better than predicting none.", "caveats": ["By our own rule, a cell is partly crystallised if its cations' strongest Bragg peak is over half a perfect crystal's. Glassy ones have 0.15 to 0.4 of it, and some lie between.", "The hybrid's gaps of these glasses can miss those of real films by about 2 eV either way. Silica's is 9.9 eV against a measured 8.9 (Afanas'ev and Stesmans, 2000), and MgO's barriers on GaN are 2.3 eV for holes and 0.1 for electrons, against a measured 1.2 and 2.8 (Supardan and colleagues, 2019)."], "quench_ps": 15.0, "partly_crystallised": false, "density_g_cm3": 2.769, "optical_permittivity_zz": 2.629, "gap_ev": {"r2scan": 3.841, "hse06": 4.886, "dielectric_dependent_pbe0": 6.877, "dielectric_dependent_pbe0_with_vibrations": 6.729}, "cations": {"Mg": {"anions_around": 4.667, "median_bond_angstrom": 2.03}, "Si": {"anions_around": 4.0, "median_bond_angstrom": 1.635}}, "largest_force_left_ev_angstrom": 0.06, "structure_from_learned_potential": {"lattice_angstrom": [[11.688, 0.0, 0.0], [0.0, 11.688, 0.0], [0.0, 0.0, 11.688]], "sites_fractional": [["O", 0.1271, 0.7026, 0.3652], ["O", 0.6806, 0.2961, 0.1946], ["O", 0.7782, 0.8889, 0.3652], ["Mg", 0.2003, 0.8518, 0.8125], ["Mg", 0.0758, 0.3361, 0.9751], ["Si", 0.6524, 0.9392, 0.3197], ["O", 0.7596, 0.0156, 0.5825], ["O", 0.0777, 0.1661, 0.2843], ["Mg", 0.4966, 0.1213, 0.4412], ["O", 0.5492, 0.8562, 0.3659], ["Mg", 0.3044, 0.6515, 0.4099], ["Si", 0.1308, 0.1196, 0.8331], ["O", 0.5175, 0.9608, 0.9334], ["Mg", 0.3322, 0.2729, 0.9473], ["Si", 0.9273, 0.4342, 0.1539], ["O", 0.7037, 0.6383, 0.6988], ["Mg", 0.8761, 0.9568, 0.4843], ["Mg", 0.6671, 0.2428, 0.3519], ["O", 0.132, 0.7708, 0.1555], ["Mg", 0.914, 0.182, 0.3059], ["Mg", 0.3657, 0.9377, 0.6066], ["Mg", 0.8019, 0.679, 0.0723], ["O", 0.8168, 0.5167, 0.143], ["Mg", 0.1118, 0.3588, 0.2543], ["O", 0.1808, 0.2266, 0.4829], ["O", 0.1125, 0.6005, 0.9085], ["Mg", 0.0597, 0.0143, 0.6378], ["O", 0.3764, 0.3514, 0.5771], ["O", 0.5562, 0.8964, 0.6294], ["O", 0.8186, 0.2489, 0.4256], ["O", 0.95, 0.9153, 0.0238], ["O", 0.7403, 0.8115, 0.9911], ["O", 0.5609, 0.6973, 0.8494], ["O", 0.8851, 0.2485, 0.6789], ["O", 0.8201, 0.6031, 0.9252], ["Si", 0.8563, 0.3852, 0.7115], ["O", 0.4825, 0.7343, 0.0865], ["Mg", 0.2996, 0.6635, 0.6425], ["Si", 0.1609, 0.151, 0.1749], ["Mg", 0.0482, 0.5838, 0.4623], ["Si", 0.6649, 0.9755, 0.6734], ["O", 0.3334, 0.5919, 0.9665], ["Mg", 0.8438, 0.9164, 0.9003], ["Mg", 0.101, 0.4966, 0.6583], ["O", 0.8062, 0.0849, 0.937], ["O", 0.4135, 0.0945, 0.5786], ["O", 0.6226, 0.2187, 0.9751], ["O", 0.9867, 0.0827, 0.4981], ["O", 0.7148, 0.9012, 0.7814], ["Mg", 0.6707, 0.467, 0.2006], ["O", 0.4432, 0.2842, 0.813], ["Mg", 0.7784, 0.4534, 0.9722], ["Si", 0.0071, 0.7585, 0.6698], ["O", 0.2717, 0.3728, 0.3058], ["Mg", 0.5187, 0.7657, 0.515], ["Mg", 0.9622, 0.6041, 0.8488], ["O", 0.6434, 0.6319, 0.2546], ["O", 0.6238, 0.0998, 0.729], ["Mg", 0.8807, 0.4083, 0.4344], ["O", 0.2601, 0.5324, 0.7517], ["O", 0.2894, 0.148, 0.2342], ["Mg", 0.1415, 0.0768, 0.4141], ["O", 0.6606, 0.9275, 0.1806], ["O", 0.1252, 0.0484, 0.0947], ["Mg", 0.3523, 0.9835, 0.916], ["O", 0.0418, 0.4118, 0.5125], ["O", 0.8048, 0.4388, 0.5967], ["O", 0.0467, 0.5054, 0.1697], ["Mg", 0.5045, 0.6, 0.9816], ["Mg", 0.0165, 0.6629, 0.218], ["O", 0.2063, 0.9955, 0.5641], ["O", 0.2202, 0.3959, 0.9175], ["Mg", 0.4889, 0.7435, 0.2527], ["Mg", 0.7405, 0.1697, 0.0928], ["O", 0.9357, 0.3531, 0.2664], ["Si", 0.3544, 0.2743, 0.2469], ["O", 0.3528, 0.8958, 0.7666], ["Mg", 0.5539, 0.3095, 0.0899], ["O", 0.77, 0.3602, 0.824], ["Mg", 0.791, 0.7117, 0.3369], ["O", 0.6286, 0.0712, 0.3552], ["Mg", 0.8021, 0.602, 0.5664], ["Mg", 0.8354, 0.9089, 0.1537], ["Mg", 0.6346, 0.0748, 0.8943], ["O", 0.4617, 0.2551, 0.3354], ["O", 0.9888, 0.8607, 0.5755], ["O", 0.8608, 0.0901, 0.1759], ["O", 0.971, 0.4474, 0.7647], ["Si", 0.5718, 0.6139, 0.7336], ["O", 0.3309, 0.7846, 0.5209], ["O", 0.5983, 0.2394, 0.5252], ["O", 0.1286, 0.1771, 0.7052], ["Mg", 0.1075, 0.8923, 0.047], ["Mg", 0.5019, 0.2022, 0.6678], ["O", 0.6157, 0.4493, 0.3777], ["Mg", 0.5106, 0.8524, 0.7977], ["Mg", 0.1704, 0.845, 0.5055], ["O", 0.2177, 0.5557, 0.5229], ["O", 0.2559, 0.1276, 0.895], ["Si", 0.2306, 0.5336, 0.8926], ["Mg", 0.2372, 0.3823, 0.4789], ["O", 0.3944, 0.3019, 0.1146], ["Mg", 0.2648, 0.1588, 0.6015], ["O", 0.4743, 0.6539, 0.6439], ["O", 0.3183, 0.751, 0.2605], ["O", 0.9327, 0.769, 0.7866], ["O", 0.6731, 0.6637, 0.4702], ["O", 0.8784, 0.7484, 0.2003], ["O", 0.1477, 0.7589, 0.6842], ["O", 0.0922, 0.9869, 0.8069], ["O", 0.9803, 0.6318, 0.6171], ["Mg", 0.5943, 0.3495, 0.8636], ["Mg", 0.3107, 0.7341, 0.0658], ["Mg", 0.391, 0.4209, 0.7256], ["O", 0.8883, 0.584, 0.4042], ["Mg", 0.5, 0.3623, 0.4684], ["O", 0.2504, 0.8595, 0.9717], ["O", 0.6054, 0.461, 0.024], ["Si", 0.6002, 0.5869, 0.3809], ["O", 0.1486, 0.2734, 0.1102], ["O", 0.0279, 0.1848, 0.9065], ["O", 0.9191, 0.3638, 0.0319], ["O", 0.4679, 0.6257, 0.3916], ["O", 0.1677, 0.9176, 0.3433], ["Mg", 0.5898, 0.8579, 0.0448], ["Mg", 0.7406, 0.7278, 0.8387], ["O", 0.5408, 0.4859, 0.7758], ["Si", 0.1889, 0.7993, 0.2784], ["Mg", 0.962, 0.0796, 0.0393], ["Mg", 0.0298, 0.2418, 0.5604], ["Mg", 0.7571, 0.1878, 0.5687], ["Mg", 0.8658, 0.2077, 0.8459]]}, "structure_after_r2scan": {"lattice_angstrom": [[11.553, 0.017, 0.004], [0.017, 11.64, -0.092], [0.004, -0.092, 11.841]], "sites_fractional": [["O", 0.1264, 0.6997, 0.3639], ["O", 0.6819, 0.2987, 0.1914], ["O", 0.7779, 0.8866, 0.3703], ["Mg", 0.1973, 0.8527, 0.8156], ["Mg", 0.0756, 0.3362, 0.9812], ["Si", 0.6517, 0.9357, 0.3237], ["O", 0.7585, 0.0158, 0.585], ["O", 0.0763, 0.1636, 0.2863], ["Mg", 0.4974, 0.1212, 0.4433], ["O", 0.547, 0.8551, 0.3713], ["Mg", 0.3048, 0.6494, 0.4132], ["Si", 0.1318, 0.1228, 0.831], ["O", 0.5179, 0.9608, 0.9369], ["Mg", 0.3324, 0.2745, 0.9465], ["Si", 0.9246, 0.4339, 0.1529], ["O", 0.7044, 0.6385, 0.7001], ["Mg", 0.8757, 0.9551, 0.4867], ["Mg", 0.6641, 0.2435, 0.3459], ["O", 0.1378, 0.7675, 0.1575], ["Mg", 0.9103, 0.1828, 0.2973], ["Mg", 0.366, 0.937, 0.6101], ["Mg", 0.8055, 0.6817, 0.0689], ["O", 0.816, 0.5205, 0.1407], ["Mg", 0.1108, 0.3619, 0.2557], ["O", 0.1821, 0.2253, 0.4824], ["O", 0.1099, 0.6033, 0.9113], ["Mg", 0.0593, 0.0168, 0.6381], ["O", 0.3766, 0.3532, 0.5776], ["O", 0.5551, 0.895, 0.6323], ["O", 0.818, 0.2477, 0.42], ["O", 0.9539, 0.9136, 0.0206], ["O", 0.7429, 0.8161, 0.9915], ["O", 0.5611, 0.6989, 0.8508], ["O", 0.8852, 0.2485, 0.675], ["O", 0.8196, 0.6033, 0.9242], ["Si", 0.8543, 0.3857, 0.708], ["O", 0.4823, 0.733, 0.088], ["Mg", 0.2979, 0.6629, 0.6437], ["Si", 0.1611, 0.1507, 0.1781], ["Mg", 0.0469, 0.5828, 0.4613], ["Si", 0.6643, 0.9754, 0.6756], ["O", 0.334, 0.5916, 0.9626], ["Mg", 0.8506, 0.9156, 0.8952], ["Mg", 0.0999, 0.4968, 0.6542], ["O", 0.8106, 0.0859, 0.9326], ["O", 0.415, 0.0934, 0.5791], ["O", 0.6252, 0.2217, 0.9715], ["O", 0.9852, 0.0818, 0.5014], ["O", 0.7156, 0.9018, 0.7817], ["Mg", 0.6707, 0.4693, 0.2003], ["O", 0.4417, 0.2851, 0.8121], ["Mg", 0.7767, 0.4544, 0.9703], ["Si", 0.006, 0.7589, 0.6704], ["O", 0.2723, 0.3743, 0.3074], ["Mg", 0.5184, 0.7639, 0.5176], ["Mg", 0.9611, 0.6035, 0.8456], ["O", 0.6411, 0.6312, 0.2595], ["O", 0.6202, 0.0981, 0.7334], ["Mg", 0.8759, 0.4088, 0.4314], ["O", 0.2559, 0.5308, 0.7523], ["O", 0.2915, 0.149, 0.2354], ["Mg", 0.1396, 0.0749, 0.4152], ["O", 0.6584, 0.9162, 0.187], ["O", 0.1285, 0.0479, 0.096], ["Mg", 0.3514, 0.9839, 0.9187], ["O", 0.0401, 0.411, 0.5077], ["O", 0.8024, 0.4382, 0.5947], ["O", 0.0467, 0.5036, 0.166], ["Mg", 0.5049, 0.6005, 0.9802], ["Mg", 0.0174, 0.6619, 0.2182], ["O", 0.2062, 0.9953, 0.5643], ["O", 0.2178, 0.3966, 0.9193], ["Mg", 0.493, 0.7427, 0.2531], ["Mg", 0.7502, 0.1823, 0.083], ["O", 0.9326, 0.3547, 0.2639], ["Si", 0.3569, 0.2756, 0.2485], ["O", 0.3508, 0.8981, 0.7688], ["Mg", 0.5549, 0.3111, 0.087], ["O", 0.7695, 0.3609, 0.8205], ["Mg", 0.7918, 0.7128, 0.335], ["O", 0.6294, 0.0701, 0.3553], ["Mg", 0.8016, 0.6028, 0.5668], ["Mg", 0.8326, 0.9092, 0.144], ["Mg", 0.6363, 0.0732, 0.8953], ["O", 0.4653, 0.2573, 0.3364], ["O", 0.9892, 0.8601, 0.5774], ["O", 0.8595, 0.0912, 0.1673], ["O", 0.9698, 0.4497, 0.7592], ["Si", 0.5716, 0.6143, 0.7356], ["O", 0.3302, 0.7828, 0.5239], ["O", 0.5991, 0.2392, 0.5273], ["O", 0.1308, 0.18, 0.7058], ["Mg", 0.1104, 0.8899, 0.0534], ["Mg", 0.5032, 0.202, 0.6684], ["O", 0.624, 0.4471, 0.3798], ["Mg", 0.51, 0.8536, 0.7992], ["Mg", 0.1698, 0.8448, 0.5061], ["O", 0.2157, 0.556, 0.5246], ["O", 0.2566, 0.1285, 0.895], ["Si", 0.2279, 0.5339, 0.8918], ["Mg", 0.2375, 0.3815, 0.4786], ["O", 0.3952, 0.3027, 0.1176], ["Mg", 0.2652, 0.1592, 0.6003], ["O", 0.4735, 0.6536, 0.6471], ["O", 0.3224, 0.7476, 0.2676], ["O", 0.931, 0.7702, 0.7862], ["O", 0.6731, 0.6647, 0.4727], ["O", 0.8794, 0.7504, 0.1985], ["O", 0.1471, 0.7577, 0.6879], ["O", 0.0894, 0.9901, 0.8044], ["O", 0.9781, 0.6329, 0.6148], ["Mg", 0.5936, 0.3498, 0.8619], ["Mg", 0.3099, 0.732, 0.0638], ["Mg", 0.3897, 0.421, 0.7257], ["O", 0.8873, 0.584, 0.402], ["Mg", 0.5033, 0.3645, 0.4723], ["O", 0.2508, 0.8583, 0.9721], ["O", 0.6045, 0.4625, 0.023], ["Si", 0.6019, 0.5847, 0.3845], ["O", 0.1453, 0.2728, 0.1149], ["O", 0.0289, 0.188, 0.9054], ["O", 0.9133, 0.3589, 0.0336], ["O", 0.4673, 0.617, 0.3976], ["O", 0.167, 0.9153, 0.3451], ["Mg", 0.5885, 0.8576, 0.0466], ["Mg", 0.7411, 0.7295, 0.8393], ["O", 0.5406, 0.4865, 0.777], ["Si", 0.1918, 0.7961, 0.281], ["Mg", 0.9659, 0.0787, 0.0345], ["Mg", 0.028, 0.2424, 0.5557], ["Mg", 0.7598, 0.1868, 0.5608], ["Mg", 0.8669, 0.2074, 0.8399]]}, "run_times": ["r²SCAN and HSE06 on the channel's crystal in our DFT code (4 atoms): 11 s on 16 vCPUs (Intel Xeon).", "melt, quench and vibrations of the glass with PET-MAD, 6 runs (132 atoms): 2,830 to 3,625 s each on 4 vCPUs (AMD EPYC).", "r²SCAN relaxation of the glass in our DFT code, 6 runs (132 atoms): 139 to 285 s each on 16 vCPUs (AMD EPYC, Intel Xeon).", "levels of the glass in our DFT code, once with HSE06 and twice with dielectric-dependent PBE0, 6 runs (132 atoms): 309 to 537 s each on 16 vCPUs (AMD EPYC, Intel Xeon).", "melt and quench of the insulator on the channel with PET-MAD, 10 runs (309 atoms): 783 to 2,295 s each on 16 vCPUs (AMD EPYC, Intel Xeon).", "r²SCAN relaxation of the stack in our DFT code, 10 runs (399 atoms): 324 to 617 s each on 16 vCPUs (AMD EPYC, Intel Xeon)."]}